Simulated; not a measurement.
{"formula": "BaTi2F10", "space_group": "C2/c", "property": "point defect", "of": {"defect": "interstitial F"}, "method": {"name": "r²SCAN supercell at one k-point, searched from several starting structures in PBEsol, corrected for its size, and set against HSE06's band edges", "program": "VASP 6.6.1, with our DFT code for the band edges and the permittivity, and pydefect 0.10.1 for the correction"}, "notes": ["Charges from +3 to −1 were calculated, in a supercell of 78 atoms whose images lie 10.9 Å apart. There, at one mean-value k-point, away from Γ, VASP relaxed 16 defect structures with PBEsol, and then, with r²SCAN, the best at each charge that the defect held. A relaxation stops, often at its first step in the second functional, once it is predicted to gain under 4 meV more in the first or 8 meV in the second, and that gain is counted. One that runs out of steps may have up to 50 meV left. The size correction (after Kumagai and Oba) uses a static permittivity of 9.0 to 12.4 by axis.", "Each charge's spin was chosen at a k-point that splits degenerate levels, and in PBEsol unless another came close there, so a higher one may be the true one. Only its likeliest places were calculated, so a lower one may have been missed. Only the nearest neighbours are listed, so longer bonds may be left out.", "The remaining notes are on the crystal's structure and ground state.", "The gap of a halide in r²SCAN is typically 25 to 35% too narrow, by our tests."], "caution": "Some of these results are doubtful; see the notes after them.", "structure": {"cell": {"a": 6.016, "b": 14.763, "c": 8.387, "beta": 107.08}, "sites": [["Ba", "4e", 0, 0.0763, 0.25], ["Ti", "8f", 0.1936, 0.343, 0.1061], ["F", "4e", 0, 0.294, 0.25], ["F", "4e", 0, 0.8026, 0.25], ["F", "8f", 0.0814, 0.3607, 0.552], ["F", "8f", 0.1621, 0.208, 0.0757], ["F", "8f", 0.1835, 0.059, 0.9854], ["F", "8f", 0.2258, 0.4294, 0.2674]], "relaxed_in": "r²SCAN", "starting_structure": "a guess, made by putting other elements into another crystal's structure, and relaxing or resizing it with learned potentials"}, "values": {"stable_charges": null, "transition_levels": null, "formation_energy_with_fermi_level_at_valence_band_top_eV": null, "formation_energy_with_fermi_level_in_mid_gap_eV": null}, "ground_state": {"method": "r²SCAN", "program": "our DFT code", "energy_above_hull_meV_per_atom": 32, "magnetic_order": "none"}, "notes_on_the_results": {"notes": ["The band edges are HSE06's, by our DFT code, 6.2 eV apart. Aligned by the mean electrostatic potential, HSE06's valence-band top lies 1.04 eV below r²SCAN's, and its conduction-band bottom 0.63 eV above r²SCAN's, whose gap is 4.53 eV with the supercell's settings. Unless it is said below, a deep level stays put while those edges move, so its depth changes by that edge's shift.", "The defect's levels aren't settled, since at a charge of +3 the whole cell rearranged. Started from the same rearrangement, the perfect supercell gains nothing that matters in PBEsol, so the rearrangement is the defect's own, and reaches too far for this cell.", "The study goes on without counting those runs of the defect, so none of the numbers below is settled. That leaves no calculated state at a charge of +3, though one there may be stable. It may lie far lower, so any formation energy below may be far too high, and any charge beyond those that were calculated is a guess. As the Fermi level rises through the gap, the defect's charge goes from +2 to +1, then 0, then −1. (+2/+1) lies 1.41 eV above the valence-band top and 4.79 eV below the conduction-band bottom. (+1/0) lies 1.60 eV above the valence-band top and 4.60 eV below the conduction-band bottom. (0/−1) lies 2.05 eV above the valence-band top and 4.15 eV below the conduction-band bottom. A missing state could only deepen the acceptor level.", "At a charge of −1, it has 1 Ti at 1.87 Å, and 2 F atoms have moved 0.6 to 0.8 Å off their sites. At a charge of 0, with one unpaired electron and 88% of the atoms' spin on two F, it has 1 F at 1.93 Å and 1 Ti at 2.02 Å, and one F atom has moved 0.8 Å away from it. At a charge of +1, it has 2 F at 1.71 to 1.75 Å, and 2 F atoms have moved 0.8 to 0.9 Å towards it. At a charge of +2, with one unpaired electron and 81% of the atoms' spin on two F, it has 1 F at 1.44 Å, and 3 F atoms have moved 0.6 to 0.7 Å off their sites.", "Formation energy, not settled: 0.94 eV with the Fermi level in mid-gap (−1.02 eV at the valence-band top and −2.16 eV at the conduction-band bottom), under the conditions of growth that favour the defect most, with a chemical potential, counted from the element at 0 K, of −1.09 eV for F, in equilibrium with F₂ gas at 1000 K and 1 bar. Under the conditions that favour it least, it costs 2.42 eV more. Where the energy is below zero, the defect would form until it had moved the Fermi level. These energies put the crystal 32 meV per atom above its competing phases of other formulas, so it is taken as level with them, which narrows the chemical potentials' range or fixes them.", "At a charge of 0 the defect can capture an electron from the conduction-band bottom, which frees 4.15 eV. Its luminescence isn't settled, since its levels aren't, so these numbers are only for information. The atoms then move, by 5.8 amu^½ Å in mass-weighted distance, and give 2.35 eV to phonons, so the emission peaks at 1.80 eV. Of that relaxation, 0.57 eV is the correction for the cell's size, mostly for the ions' polarisation beyond it. The motion and its forces are only those within the cell. By the forces that set off that motion, the phonons' mean energy is 54 meV, and so the Huang–Rhys factor is 43. That makes the band 0.84 eV wide at half its height in the cold, and 0.95 eV at 300 K. The two states' parabolas cross 0.34 eV up, which is the classical barrier to capture without light. Any error in HSE06's gap passes into these energies.", "At a charge of +3 at least one starting structure didn't settle, or rearranged the whole cell, and is left out.", "These further numbers aren't settled. A state at a charge of +3 isn't counted, since the whole cell rearranged. If it is counted, then by r²SCAN's own states, at +3, +2, +1, 0 and −1, (+3/+1) lies 1.43 eV above the valence-band top."], "on_the_method": {"known_error": "This sort of defect wasn't checked systematically, but donors' levels deeper than 0.1 eV were 0.4 eV from measured ones on average, and anion vacancies' 0.6 eV; formation energies were 0.5 eV off for Schottky and Frenkel pairs, nearly all in halides, and a like calculation of neutral oxygen vacancies was 0.8 eV off."}}, "run_times": {"this_property": ["Our DFT code, r²SCAN single point (26 atoms, 40 k-points): 16 s on 4 vCPUs (Intel Xeon).", "Our DFT code, HSE06 single point with band energies (26 atoms, 20 k-points, bands at 2 k-points): 2.2 min on 16 vCPUs (Intel Xeon).", "Our DFT code, r²SCAN single point with band energies (26 atoms, 60 k-points, bands at 4 k-points): 6 s on 16 vCPUs (AMD EPYC).", "Our DFT code, r²SCAN DFPT Γ-point phonons, permittivity and Born charges with their ground state (26 atoms, 40 k-points, further k-points of its own for the field's response): 66 s on 16 vCPUs (AMD EPYC).", "pydefect, finite-size charge corrections, 21 runs: 2 to 5 s each on 4 vCPUs (Intel Xeon), summing to 60 s.", "Its runs, timed or not, include those on the perfect crystal, and any on an element, but not those behind its hull of competing phases."]}}